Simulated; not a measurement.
{"formula": "NbRh5", "space_group": "Cmmm", "property": "plasma frequency and Fermi velocity", "method": {"name": "r²SCAN", "program": "The DFT code and BoltzTraP2 26.3.1", "known_error": "In our tests on 28 metals, its plasma frequencies missed the measured ones by 13% in the median and were mostly too high, most of all in the magnets Fe and FeSn, at 1.7 and 2.6 times the measured."}, "notes": ["BoltzTraP2 interpolated the bands from 2621 irreducible k-points. The sums over the Fermi surface are at 300 K, without spin–orbit coupling. The plasma frequency is Drude's, unscreened. All electrons are taken to have one mean free path λ, which isn't calculated. Correlations that make electrons heavier are left out."], "values": {"plasma_frequency_eV": 5.19, "rms_fermi_velocity_1e5_m_per_s": 4.46, "resistivity_times_mean_free_path_1e-16_ohm_m2": 8.85, "lowest_plasma_frequency_eV": 4.39, "highest_plasma_frequency_eV": 5.79, "resistivity_times_mean_free_path_along_best_axis_1e-16_ohm_m2": 7.09, "resistivity_times_mean_free_path_along_worst_axis_1e-16_ohm_m2": 12.1}, "structure": {"cell": {"a": 3.849, "b": 11.506, "c": 3.863}, "sites": [["Nb", "2a", 0, 0, 0], ["Rh", "2c", 0.5, 0, 0.5], ["Rh", "4i", 0, 0.3373, 0], ["Rh", "4j", 0, 0.1683, 0.5]], "relaxed_in": "r²SCAN", "starting_structure": "a calculated one from the Alexandria database"}, "ground_state": {"method": "r²SCAN", "program": "dft", "energy_above_hull_meV_per_atom": 12, "magnetic_order": "none"}, "notes_on_the_results": {"notes": ["The plasma frequency is 5.79 eV along c, 5.30 along a and 4.39 along b, with a root mean square of 5.19.", "The resistivity times λ is 7.09 × 10⁻¹⁶ Ω m² along c, 8.67 along a and 12.1 along b, with a harmonic mean of 8.85."]}, "run_times": {"this_property": ["r²SCAN single point with band energies, 4 runs (6 atoms, 540 k-points): from 12 s (bands at 156 k-points) to 16 s (bands at 320 k-points) on 4 vCPUs (AMD EPYC), summing to 57 s.", "r²SCAN single point with band energies, 4 runs (6 atoms, 540 k-points): from 7 s (bands at 375 k-points) to 12 s (bands at 1,310 k-points) on 16 vCPUs (AMD EPYC), summing to 41 s.", "BoltzTraP2, band interpolation and Boltzmann transport, 4 runs (6 atoms, 9 bands): from 5 s (156 irreducible k-points) to 34 s (2,621 irreducible k-points) on 4 vCPUs (AMD EPYC), summing to 51 s.", "Together these used 18 vCPU-minutes."]}}